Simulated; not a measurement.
{"subject": "A step of wet etching: the Si–O bond of SiF₂–O in the ring SiF₂O(SiH₂O)₂, attacked in water by OH⁻, with 3 further water molecules", "context": "The cluster is a free molecule that stands for one site of strained SiO₂, with no lattice to hold it. The etchant is met in TMAH, KOH and ammonia baths. Clusters and etchants are crossed systematically, so this needn't be a workable etch, and one step's rate isn't a film's etch rate.", "cluster_smiles": "F[Si:1]1(F)O[SiH2]O[SiH2][O:2]1", "etchant_smiles": "[OH-:3]", "numbered_atoms": "1 is the centre, 2 leaves it, and 3 or an atom like it attacks. Protons on N, O, S and halogens are free to move, so the names are of the starting forms.", "total_charge": -1, "method": {"search": "A learned potential (OrbMol-v2), with a correction for the solvent that we fitted to DFT, searched at random for the complexes, intermediates and saddles, with protons passing directly or by way of the other molecules. It kept only paths on which the named etchant breaks the named bond, though a water may bind the centre too, and which leave the cluster's other bonds whole. So an attack by another of the molecules, on another bond or on a capping group may be faster. Most of that search ran on a quicker network that we taught to copy the potential, which then refined the lowest. All structures are closed shells, so no path by way of radicals, or of the solid's own electrons and holes, was searched.", "structures_and_vibrations": "B3LYP-D4 in PySCF, in a C-PCM continuum of water with SMD's radii (but at least 2 Å for metals), then converged the lowest candidates, followed each saddle downhill to both its ends by relaxations in short steps, and gave the vibrations, by differences of its forces. Its basis is def2-SVP on H to F, and def2-TZVP on heavier atoms without the main groups' f functions, with diffuse functions on N, chalcogens and halogens. Every structure, vibration and energy here is from DFT or beyond. ", "energies": "Final energies are single points by PySCF, in the def2-TZVPD basis with density fitting, in SMD's continuum of water at 25 °C, with SMD18's radii for Br and I and at least 2 Å for each metal. Elements past Kr have def2's scalar-relativistic core potentials, and there is no other relativity, no spin–orbit coupling and no counterpoise correction. The second continuum is C-PCM, with 1.2 times the van der Waals radii (1.32 Å for H, and at least 2.4 Å for metals) and no surface tensions. The values in a vacuum are on the same structures. There most ions with two or more negative charges don't bind their last electrons, which only the basis holds in. CCSD(T) is a composite estimate of its basis limit in a vacuum, with ωB97M-V's solvation energy added: Hartree–Fock in quadruple zeta, MP2's correlation extrapolated from triple and quadruple zeta (both by PySCF), and Psi4's DLPNO-CCSD(T) less its local MP2 in triple zeta, with its normal cut-offs, but for a tight one on pairs and looser ones on triples. The bases are jun-cc-pV(n+d)Z for H, B to F and Al to Cl, cc-pwCVnZ for the d block, and aug-cc-pwCVnZ less its highest diffuse shell for the heavier p block, with core potentials from Cu on. The d block's outer cores and the heavier p block's d shells are correlated, and other cores are frozen. On 14 small reactions of ours, the local approximation was 0.014 eV (0.6% of their mean size) from canonical CCSD(T) on average, and at most 0.04 eV (3%), and bound every complex a little too weakly.", "charges_and_bond_orders": "Charges, Wiberg's bond orders (both in intrinsic atomic orbitals) and frontier levels are ωB97M-V's in SMD. Atoms are numbered by their lines in that point's own structure, and angles are in degrees.", "free_energies": "A free energy adds to each method's energy the zero-point and thermal terms of a rigid rotor and harmonic oscillator, with Grimme's free-rotor entropy for soft modes, at 1 mol/L. Each state is the lowest arrangement that was found for it, with no symmetry number or entropy of conformers, so values are for one bond. Changes of conformer and of hydrogen bonds, the moves of protons away from an intermediate's centre or within the reactants' and products' complexes, and a metal's uptake of water are all taken to be fast.", "barriers_and_rates": "The barrier is the largest rise in free energy along the path, from the separate reactants, their complex, or any intermediate that is reached before that rise's top. B3LYP-D4, with estimated thermal terms, judges which minima off the path are so reached. But where such a minimum seemed deep enough to raise the barrier, and its way in lay within about 30 kJ/mol of that top, ωB97M-V at 25 °C settles it for all methods. Every method's barrier is along the path that is lowest by ωB97M-V, which needn't be its own lowest. Rates are Eyring's, with no tunnelling or recrossing. The continuum is that of pure water at 25 °C at every temperature, which is a rough stand-in for a hot or concentrated bath, and its own entropy is counted in the energy. Bringing molecules together costs a gas's entropy here, so a barrier from the separate reactants probably grows too fast with temperature, by roughly 15 kJ/mol in 100 K, and these rates give no reliable activation energy."}, "known_errors": "These calculations missed their check against measurements, in every method. On 31 measured rates of molecules in water, ωB97M-V's barriers are 13 kJ/mol (17%) off on average, which is over a hundredfold in rate. It orders 49 of 53 clearly different pairs of molecules' rates rightly, but its differences are about as far off as the measured ones are large. Against 19 etch rates of Si, Ge and their compounds, each taken as one site's barrier, it's 27 kJ/mol (30%) off, and orders only 16 of 21 clear pairs rightly, so it doesn't predict selectivities. Its 22 activation energies are 30 kJ/mol (51%) too low on average. No molecule tested an oxidation, fluoride's attack on Si, or any bond of Si or Ge but Si–O, and nothing tested HfO₂, ZrO₂, a low-k film or any III–V compound but AlN. For Si–O bonds, ωB97M-V's barriers are 13 kJ/mol (19%) too high on average for four methylsiloxanes with H₃O⁺ and OH⁻, but 30 (30%) too low against six etch rates of silica. Water's own path also runs in such a bath, so a barrier above water's doesn't mean that this etchant slows the step. In our own tests, three new searches in place of the one, with an earlier and less thorough way of following them up, moved 102 barriers by 4 kJ/mol (6%) on average, 13 of them by over 10, and by at most 26. Converging and vibrating the structures again in a triple-zeta basis on every atom moved 21 smaller cases' barriers by 1.2 kJ/mol (1.4%) on average, and by at most 4. The forces leave out the grid's response. Adding it, on a finer grid, moved 34 structures' free energies by 0.3 kJ/mol on average (0.4% of a typical barrier), and by at most 3.", "separate_reactants": {"about": "The zero of every level is the cluster alone at 1 mol/L, and the etchant together with its waters at 1 mol/L, each in the continuum.", "cluster": {"centre": "Si2", "centre's_charge": 2.08, "centre's_neighbours": [{"atoms": "Si2–O8", "group": "O(Si), which leaves", "length_ang": 1.611, "bond_order": 0.76, "charge": -1.02, "hydrogen_bonds_accepted": 0}, {"atoms": "Si2–F1", "group": "F", "length_ang": 1.589, "bond_order": 0.66, "charge": -0.57, "hydrogen_bonds_accepted": 0, "angle_from_the_leaving_atom": 111}, {"atoms": "Si2–F3", "group": "F", "length_ang": 1.589, "bond_order": 0.66, "charge": -0.57, "hydrogen_bonds_accepted": 0, "angle_from_the_leaving_atom": 111}, {"atoms": "Si2–O4", "group": "O(Si)", "length_ang": 1.611, "bond_order": 0.76, "charge": -1.02, "hydrogen_bonds_accepted": 0, "angle_from_the_leaving_atom": 110}], "highest_filled_eV": -11.112, "lowest_empty_eV": 0.717}, "etchant_with_its_waters": {"molecules": "OH⁻ + 3 H₂O", "highest_filled_eV": -9.85}}, "mechanism": "associative: the centre takes a new group, and the bond breaks afterwards", "lowest_path_found": [{"point": "the reactants' complex", "molecules": "Si₃H₄O₃F₂ + OH⁻ + 3 H₂O", "free_energy_at_25_C_kJ_per_mol": {"ωB97M-V": 26.3, "PBE0-D3(BJ)": 32.6, "r²SCAN-D4": 25.0, "LC-ωPBE-D3(BJ)": 32.1, "ωB97M-V in C-PCM": 26.9}, "energy_without_thermal_terms_by_ωB97M-V_kJ_per_mol": -33.7, "centre": "Si2", "centre's_charge": 2.05, "centre's_neighbours": [{"atoms": "Si2–O8", "group": "O(Si), which leaves", "length_ang": 1.611, "bond_order": 0.76, "charge": -1.01, "hydrogen_bonds_accepted": 0}, {"atoms": "Si2–F1", "group": "F", "length_ang": 1.597, "bond_order": 0.65, "charge": -0.57, "hydrogen_bonds_accepted": 0, "angle_from_the_leaving_atom": 108}, {"atoms": "Si2–F3", "group": "F", "length_ang": 1.589, "bond_order": 0.66, "charge": -0.56, "hydrogen_bonds_accepted": 0, "angle_from_the_leaving_atom": 113}, {"atoms": "Si2–O4", "group": "O(Si)", "length_ang": 1.613, "bond_order": 0.75, "charge": -1.01, "hydrogen_bonds_accepted": 1, "angle_from_the_leaving_atom": 111}]}, {"point": "saddle 1", "what": "Between the two ends of its descents, Si2–O12 forms and H18 moves from O12 to O10.", "unstable_mode_per_cm": "667i", "that_mode_mostly_changes": ["O10–H18", "O12–H18"], "free_energy_at_25_C_kJ_per_mol": {"ωB97M-V": 28.1, "PBE0-D3(BJ)": 32.7, "r²SCAN-D4": 21.8, "LC-ωPBE-D3(BJ)": 32.4, "ωB97M-V in C-PCM": 29.1}, "energy_without_thermal_terms_by_ωB97M-V_kJ_per_mol": -31.5, "centre": "Si2", "centre's_charge": 2.05, "centre's_neighbours": [{"atoms": "Si2–O8", "group": "O(Si), which leaves", "length_ang": 1.612, "bond_order": 0.76, "charge": -1.02, "hydrogen_bonds_accepted": 0}, {"atoms": "Si2–F1", "group": "F", "length_ang": 1.59, "bond_order": 0.66, "charge": -0.56, "hydrogen_bonds_accepted": 0, "angle_from_the_leaving_atom": 113}, {"atoms": "Si2–F3", "group": "F", "length_ang": 1.6, "bond_order": 0.64, "charge": -0.58, "hydrogen_bonds_accepted": 0, "angle_from_the_leaving_atom": 108}, {"atoms": "Si2–O4", "group": "O(Si)", "length_ang": 1.612, "bond_order": 0.75, "charge": -1.02, "hydrogen_bonds_accepted": 0, "angle_from_the_leaving_atom": 111}, {"atoms": "Si2–O12", "group": "OH₂", "length_ang": 2.926, "bond_order": 0.05, "charge": -0.83, "hydrogen_bonds_accepted": 1, "angle_from_the_leaving_atom": 75}], "other_changing_bonds": [{"atoms": "O10–H18", "length_ang": 1.266, "bond_order": 0.39}, {"atoms": "O12–H18", "length_ang": 1.167, "bond_order": 0.48}]}, {"point": "intermediate 1", "what": "an adduct", "molecules": "Si₃H₅O₄F₂⁻ + 3 H₂O", "free_energy_at_25_C_kJ_per_mol": {"ωB97M-V": -56.4, "PBE0-D3(BJ)": -49.1, "r²SCAN-D4": -52.7, "LC-ωPBE-D3(BJ)": -53.4, "ωB97M-V in C-PCM": -54.8}, "energy_without_thermal_terms_by_ωB97M-V_kJ_per_mol": -130.6, "centre": "Si2", "centre's_charge": 1.95, "centre's_neighbours": [{"atoms": "Si2–O8", "group": "O(Si), which leaves", "length_ang": 1.732, "bond_order": 0.57, "charge": -1.04, "hydrogen_bonds_accepted": 0}, {"atoms": "Si2–F1", "group": "F", "length_ang": 1.645, "bond_order": 0.58, "charge": -0.6, "hydrogen_bonds_accepted": 0, "angle_from_the_leaving_atom": 90}, {"atoms": "Si2–F3", "group": "F", "length_ang": 1.747, "bond_order": 0.47, "charge": -0.63, "hydrogen_bonds_accepted": 1, "angle_from_the_leaving_atom": 176}, {"atoms": "Si2–O4", "group": "O(Si)", "length_ang": 1.669, "bond_order": 0.66, "charge": -1.02, "hydrogen_bonds_accepted": 0, "angle_from_the_leaving_atom": 96}, {"atoms": "Si2–O11", "group": "OH", "length_ang": 1.683, "bond_order": 0.68, "charge": -0.88, "hydrogen_bonds_accepted": 1, "angle_from_the_leaving_atom": 90}]}, {"point": "saddle 2", "what": "Between the two ends of its descents, Si2–O8 breaks.", "unstable_mode_per_cm": "90i", "that_mode_mostly_changes": ["Si2–O8"], "free_energy_at_25_C_kJ_per_mol": {"ωB97M-V": -19.2, "PBE0-D3(BJ)": -14.7, "r²SCAN-D4": -24.1, "LC-ωPBE-D3(BJ)": -11.3, "ωB97M-V in C-PCM": -25.1}, "energy_without_thermal_terms_by_ωB97M-V_kJ_per_mol": -91.1, "centre": "Si2", "centre's_charge": 2.0, "centre's_neighbours": [{"atoms": "Si2–O8", "group": "O(Si), which leaves", "length_ang": 2.405, "bond_order": 0.19, "charge": -1.04, "hydrogen_bonds_accepted": 2}, {"atoms": "Si2–F1", "group": "F", "length_ang": 1.639, "bond_order": 0.57, "charge": -0.62, "hydrogen_bonds_accepted": 0, "angle_from_the_leaving_atom": 174}, {"atoms": "Si2–F3", "group": "F", "length_ang": 1.611, "bond_order": 0.62, "charge": -0.58, "hydrogen_bonds_accepted": 0, "angle_from_the_leaving_atom": 79}, {"atoms": "Si2–O4", "group": "O(Si)", "length_ang": 1.618, "bond_order": 0.73, "charge": -1.02, "hydrogen_bonds_accepted": 0, "angle_from_the_leaving_atom": 85}, {"atoms": "Si2–O9", "group": "OH", "length_ang": 1.615, "bond_order": 0.81, "charge": -0.92, "hydrogen_bonds_accepted": 0, "angle_from_the_leaving_atom": 83}], "other_imaginary_modes_counted_as_real_per_cm": ["11i"]}, {"point": "the products' complex", "molecules": "Si₃H₇O₅F₂⁻ + 2 H₂O", "free_energy_at_25_C_kJ_per_mol": {"ωB97M-V": -72.8, "PBE0-D3(BJ)": -64.4, "r²SCAN-D4": -72.5, "LC-ωPBE-D3(BJ)": -67.9, "ωB97M-V in C-PCM": -73.1}, "energy_without_thermal_terms_by_ωB97M-V_kJ_per_mol": -152.4, "centre": "Si2", "centre's_charge": 1.94, "centre's_neighbours": [{"atoms": "Si2–O8", "group": "OH(Si), which leaves", "length_ang": 4.675, "bond_order": 0, "charge": -0.94, "hydrogen_bonds_accepted": 0}, {"atoms": "Si2–F1", "group": "F", "length_ang": 1.736, "bond_order": 0.47, "charge": -0.65, "hydrogen_bonds_accepted": 0}, {"atoms": "Si2–F3", "group": "F", "length_ang": 1.72, "bond_order": 0.47, "charge": -0.63, "hydrogen_bonds_accepted": 1}, {"atoms": "Si2–O4", "group": "O(Si)", "length_ang": 1.669, "bond_order": 0.66, "charge": -1.02, "hydrogen_bonds_accepted": 0}, {"atoms": "Si2–O9", "group": "OH", "length_ang": 1.684, "bond_order": 0.67, "charge": -0.89, "hydrogen_bonds_accepted": 1}, {"atoms": "Si2–O11", "group": "OH", "length_ang": 1.671, "bond_order": 0.72, "charge": -0.92, "hydrogen_bonds_accepted": 0}]}], "barrier": {"at_25_C_kJ_per_mol": {"ωB97M-V": 37.3, "PBE0-D3(BJ)": 34.5, "r²SCAN-D4": 28.6, "LC-ωPBE-D3(BJ)": 42.1, "ωB97M-V in C-PCM": 29.7}, "range_over_the_methods_kJ_per_mol": 13.5, "that_range_as_percent_of_ωB97M-V's_barrier": 36, "by_ωB97M-V_it_runs": "from intermediate 1 to saddle 2", "its_parts_by_ωB97M-V_kJ_per_mol": {"energy_in_a_vacuum": 11.4, "the_continuum": 28.2, "zero_point_energy": -2.5, "thermal_enthalpy": -2.2, "minus_T_times_entropy": 2.4}, "the_same_rise_by_the_structures'_B3LYP-D4_kJ_per_mol": 28.5}, "rates": [{"celsius": 25, "barrier_by_ωB97M-V_kJ_per_mol": 37.3, "log10_of_the_rate_per_second_with_1_mol_per_L_of_etchant": {"ωB97M-V": 6.3, "PBE0-D3(BJ)": 6.8, "r²SCAN-D4": 7.8, "LC-ωPBE-D3(BJ)": 5.4, "ωB97M-V in C-PCM": 7.6}}, {"celsius": 80, "barrier_by_ωB97M-V_kJ_per_mol": 38.8, "log10_of_the_rate_per_second_with_1_mol_per_L_of_etchant": {"ωB97M-V": 7.1, "PBE0-D3(BJ)": 6.4, "r²SCAN-D4": 7.8, "LC-ωPBE-D3(BJ)": 6.5, "ωB97M-V in C-PCM": 7.0}}], "net_reaction": {"about": "That bond's reaction with the neutral reagent, between separate molecules in the continuum with no explicit water, each at 1 mol/L but for water, which is pure. Against eight measured equilibria, ωB97M-V's net reactions are 28 kJ/mol (109%) too favourable for the four in which HF replaces a borate's OH, and 6 (47%) off on average for the rest.", "smiles": "F[Si]1(F)O[SiH2]O[SiH2]O1 + O >> O[SiH2]O[SiH2]O[Si](O)(F)F", "free_energy_at_25_C_kJ_per_mol": {"ωB97M-V": 3.9, "PBE0-D3(BJ)": -0.2, "r²SCAN-D4": -1.8, "LC-ωPBE-D3(BJ)": 4.6, "CCSD(T)": 5.9, "ωB97M-V in C-PCM": 2.7}, "energy_without_thermal_terms_by_ωB97M-V_kJ_per_mol": -21.5}, "other_saddles_or_held_points": {"about": "These are the structures' own B3LYP-D4 energies, with no thermal terms, above the reactants' complex. None is on the paths above.", "list": [{"between": ["intermediate 1", "an adduct"], "is_a_saddle": true, "energy_kJ_per_mol": -4.9, "changing_bonds_ang": ["O–H 1.05", "O–H 1.46", "O–H 1.12", "O–H 1.34"]}, {"between": ["an adduct", "a side reaction's product"], "is_a_saddle": true, "energy_kJ_per_mol": 16.2, "changing_bonds_ang": ["Si–O 2.50"]}, {"between": ["the reactants' complex", "an adduct"], "is_a_saddle": true, "energy_kJ_per_mol": 16.9, "changing_bonds_ang": ["Si–O 2.33"]}]}, "starts_in_the_search": 8856, "series": ["SiF₂ in a ring of O and SiH₂, in which what changes is the ring's size", "SiF₂–O in the ring SiF₂O(SiH₂O)₂ with each etchant"], "structures_ang": {"the separate cluster": ["F -2.806 -0.756 0.411", "Si -1.591 0.265 0.480", "F -2.207 1.591 1.102", "O -0.420 -0.311 1.424", "Si 1.194 -0.640 1.142", "O 1.447 -0.240 -0.437", "Si 0.514 0.356 -1.658", "O -1.006 0.550 -0.993", "H 2.010 0.212 2.021", "H 1.424 -2.079 1.348", "H 0.427 -0.621 -2.755", "H 1.014 1.671 -2.086"], "the reactants' complex": ["F 0.028 -1.510 -2.983", "Si -0.303 -0.931 -1.532", "F -0.710 0.574 -1.841", "O 1.026 -1.052 -0.625", "Si 1.263 -1.776 0.864", "O -0.118 -2.611 1.197", "Si -1.631 -2.609 0.544", "O -1.513 -1.789 -0.905", "O -0.948 0.357 1.133", "O 0.637 2.373 0.745", "O -1.003 3.583 -0.892", "O 2.638 1.567 -0.725", "H 1.547 -0.754 1.880", "H 2.373 -2.733 0.717", "H -2.016 -3.998 0.240", "H -2.607 -1.948 1.421", "H -1.832 0.689 0.920", "H -0.334 1.162 1.018", "H 0.864 2.867 1.545", "H -0.360 3.144 -0.239", "H -1.294 2.857 -1.462", "H 2.410 0.640 -0.892", "H 1.883 1.898 -0.131"], "saddle 1": ["F 2.157 -0.521 2.023", "Si 1.980 -1.384 0.700", "F 3.352 -2.206 0.651", "O 1.891 -0.496 -0.642", "Si 0.668 -0.369 -1.770", "O -0.417 -1.561 -1.425", "Si -0.617 -2.565 -0.134", "O 0.772 -2.447 0.785", "O 0.926 2.484 0.986", "O -2.544 0.919 0.029", "O -1.454 3.347 -0.377", "O -0.443 0.221 1.036", "H 0.056 0.963 -1.709", "H 1.260 -0.640 -3.093", "H -0.681 -3.951 -0.635", "H -1.806 -2.233 0.661", "H 0.456 1.596 1.033", "H -1.464 0.522 0.557", "H -1.908 2.460 -0.283", "H -0.580 3.191 0.037", "H -2.657 0.404 -0.782", "H 1.691 2.333 0.413", "H -0.640 -0.067 1.938"], "intermediate 1": ["F -1.139 1.906 2.491", "Si -0.723 0.769 1.377", "F -0.217 -0.227 2.721", "O 0.857 0.770 0.840", "Si 1.768 1.347 -0.385", "O 0.780 2.121 -1.456", "Si -0.854 2.384 -1.312", "O -1.332 1.772 0.104", "O -1.286 -1.562 -1.533", "O 1.149 -2.579 -0.777", "O -1.799 -0.445 0.931", "O 1.017 -2.628 2.019", "H 2.761 2.307 0.142", "H 2.441 0.227 -1.075", "H -1.102 3.842 -1.372", "H -1.524 1.710 -2.450", "H -1.316 -0.885 -2.225", "H 0.312 -2.175 -1.116", "H 1.852 -1.974 -1.060", "H -1.771 -1.220 1.512", "H -1.551 -1.102 -0.701", "H 0.618 -1.778 2.289", "H 1.059 -2.582 1.037"], "saddle 2": ["F -1.356 -3.387 -0.103", "Si -0.726 -1.880 -0.249", "F -2.139 -1.115 -0.372", "O 0.059 -2.065 -1.652", "Si 0.989 -1.442 -2.854", "O 0.757 0.177 -2.934", "Si 0.216 1.225 -1.748", "O -0.013 0.412 -0.385", "O 0.056 -1.835 1.163", "O -1.693 1.506 1.372", "O 1.668 0.287 1.631", "O 0.001 1.547 3.508", "H 0.568 -2.055 -4.128", "H 2.405 -1.744 -2.557", "H -1.027 1.843 -2.284", "H 1.253 2.284 -1.619", "H 0.664 -1.084 1.392", "H -1.100 1.077 0.688", "H -2.451 0.909 1.462", "H 1.144 0.523 0.815", "H 1.211 0.768 2.356", "H -0.682 1.576 2.789", "H 0.195 2.475 3.708"], "the products' complex": ["F 1.667 -0.259 1.842", "Si 0.080 0.443 1.798", "F -1.471 1.186 1.772", "O -0.537 -0.881 0.990", "Si 0.050 -2.234 0.296", "O 1.091 -1.900 -0.926", "Si 1.733 -0.821 -1.982", "O 0.590 -0.011 -2.827", "O 0.654 1.718 0.861", "O -3.029 0.894 -0.446", "O 0.029 0.498 3.467", "O -0.688 1.943 -1.564", "H 0.764 -3.082 1.274", "H -1.108 -2.961 -0.270", "H 2.524 -1.591 -2.962", "H 2.580 0.126 -1.218", "H 1.598 1.645 0.657", "H -3.126 -0.046 -0.661", "H -2.544 0.905 0.407", "H 0.827 0.139 3.882", "H 0.089 0.731 -2.372", "H -0.200 1.963 -0.707", "H -1.573 1.594 -1.311"]}, "run_times": ["search by a learned potential (OrbMol-v2) plus a model of solvation, 4 runs (11 to 23 atoms): 17 to 1,509 s each on 16 vCPUs (AMD EPYC).", "convergence of saddles, with the descents to their ends, by B3LYP-D4 in C-PCM water, in PySCF, 4 runs (23 atoms): 414 to 778 s each on 8 vCPUs (AMD EPYC).", "relaxation of the lowest candidates by B3LYP-D4 in C-PCM water, in PySCF, 4 runs (15 to 23 atoms): 294 to 435 s each on 8 vCPUs (AMD EPYC).", "vibrations by B3LYP-D4 in C-PCM water, in PySCF, 7 runs (12 to 23 atoms): 109 to 813 s each on 16 vCPUs (AMD EPYC, Intel Xeon).", "def2-TZVPD single points in PySCF, in four functionals in SMD water, and in ωB97M-V also in C-PCM and a vacuum, 11 runs (3 to 23 atoms): 18 to 1,417 s each on 4 vCPUs (AMD EPYC).", "relaxation of the lowest candidates by B3LYP-D4 in C-PCM water, in PySCF, 3 runs (3 to 12 atoms): 17 to 108 s each on 4 vCPUs (AMD EPYC).", "vibrations by B3LYP-D4 in C-PCM water, in PySCF, 2 runs (3 to 11 atoms): 7 to 101 s each on 4 vCPUs (AMD EPYC).", "search by a learned potential (OrbMol-v2) plus a model of solvation (3 atoms): 10 s on 4 vCPUs (AMD EPYC)."]}